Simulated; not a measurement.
{"formula": "Sr4SnTe5", "space_group": "I4/mmm", "property": "infrared spectrum", "method": {"name": "r²SCAN+rVV10, from the harmonic vibrations at Γ and the Born charges, with the response to a field in r²SCAN", "program": "dft", "known_error": "In our tests of r²SCAN on 200 measured infrared and Raman lines of 41 crystals, half of the frequencies were within 1.6% and nine in ten within 7%, soft ones worst, but no intensity was compared with a measurement."}, "notes": ["By symmetry, the optical modes are 4A1g + 4Eg, seen in Raman spectra alone; and 5A2u + 5Eu, seen in infrared spectra alone.", "Only a few kinds of bond are examined in naming a mode's motion, so it may also stretch others.", "The lines are at their harmonic, transverse frequencies, and a negative one is imaginary. Stability away from Γ wasn't calculated. Intensities are areas, averaged over directions and for a mole of the formula as it's written. A relative one has the largest as 100, and is null where symmetry forbids the line. Brackets give the direction of the field that is absorbed. Only the main shares of the kinetic energy are given.", "The values leave out spin–orbit coupling.", "The remaining notes are on the crystal's structure and ground state.", "Without spin–orbit coupling, a narrow gap in r²SCAN+rVV10 of a compound of Sb, Te, Hg or Tl can be too wide as well as too narrow.", "With spin–orbit coupling a gap in r²SCAN+rVV10 is usually too narrow, so it needn't be nearer the real one than the gap without."], "caution": "Some of these results are doubtful; see the notes after them.", "values": {"infrared_active_lines": 10, "strongest_line_cm-1": null, "as_calculated_for_the_unstable_structure": {"strongest_line_cm-1": null, "its_intensity_km_per_mol": null, "total_intensity_km_per_mol": 2786, "highest_polar_longitudinal_frequency_cm-1": 164, "lines": [{"frequency_cm-1": -68, "symmetry": "Eu (⊥ c)", "relative_intensity": 100, "raman_active": false, "kinetic_energy": "Sn 52%, Te 47%"}, {"frequency_cm-1": 29, "symmetry": "Eu (⊥ c)", "relative_intensity": 0, "raman_active": false, "kinetic_energy": "Te 55%, Sn 28%, Sr 17%"}, {"frequency_cm-1": 30, "symmetry": "Eg", "relative_intensity": null, "raman_active": true, "kinetic_energy": "Te 59%, Sr 41%"}, {"frequency_cm-1": 41, "symmetry": "Eu (⊥ c)", "relative_intensity": 0, "raman_active": false, "kinetic_energy": "Te 59%, Sr 33%"}, {"frequency_cm-1": 47, "symmetry": "Eg", "relative_intensity": null, "raman_active": true, "kinetic_energy": "Te 60%, Sr 40%"}, {"frequency_cm-1": 64, "symmetry": "A2u (∥ c)", "relative_intensity": 10, "raman_active": false, "kinetic_energy": "Sn 64%, Te 35%"}, {"frequency_cm-1": 81, "symmetry": "A1g", "relative_intensity": null, "raman_active": true, "kinetic_energy": "Te 70%, Sr 30%"}, {"frequency_cm-1": 81, "symmetry": "A2u (∥ c)", "relative_intensity": 2, "raman_active": false, "kinetic_energy": "Te 68%, Sr 29%"}, {"frequency_cm-1": 85, "symmetry": "A1g", "relative_intensity": null, "raman_active": true, "kinetic_energy": "Te 67%, Sr 33%"}, {"frequency_cm-1": 89, "symmetry": "A2u (∥ c)", "relative_intensity": 16, "raman_active": false, "kinetic_energy": "Te 52%, Sr 39%"}, {"frequency_cm-1": 123, "symmetry": "A1g", "relative_intensity": null, "raman_active": true, "kinetic_energy": "Sr 66%, Te 34%", "motion": "stretches Sr–Te"}, {"frequency_cm-1": 127, "symmetry": "A2u (∥ c)", "relative_intensity": 20, "raman_active": false, "kinetic_energy": "Sr 52%, Te 42%", "motion": "stretches Sr–Te"}, {"frequency_cm-1": 130, "symmetry": "Eu (⊥ c)", "relative_intensity": 55, "raman_active": false, "kinetic_energy": "Sr 59%, Te 41%", "motion": "stretches Sr–Te"}, {"frequency_cm-1": 131, "symmetry": "Eg", "relative_intensity": null, "raman_active": true, "kinetic_energy": "Sr 59%, Te 41%", "motion": "stretches Sr–Te"}, {"frequency_cm-1": 132, "symmetry": "Eu (⊥ c)", "relative_intensity": 6, "raman_active": false, "kinetic_energy": "Sr 59%, Te 41%", "motion": "stretches Sr–Te"}, {"frequency_cm-1": 133, "symmetry": "Eg", "relative_intensity": null, "raman_active": true, "kinetic_energy": "Sr 60%, Te 40%", "motion": "stretches Sr–Te"}, {"frequency_cm-1": 139, "symmetry": "A1g", "relative_intensity": null, "raman_active": true, "kinetic_energy": "Sr 70%, Te 30%", "motion": "stretches Sr–Te"}, {"frequency_cm-1": 144, "symmetry": "A2u (∥ c)", "relative_intensity": 3, "raman_active": false, "kinetic_energy": "Sr 47%, Te 45%", "motion": "stretches Sr–Te"}]}}, "structure": {"cell": {"a": 4.669, "c": 33.121}, "sites": [["Sr", "4e", 0, 0, 0.1994], ["Sr", "4e", 0, 0, 0.4011], ["Sn", "2a", 0, 0, 0], ["Te", "2b", 0, 0, 0.5], ["Te", "4e", 0, 0, 0.0978], ["Te", "4e", 0, 0, 0.3002]], "relaxed_in": "r²SCAN+rVV10", "starting_structure": "a calculated one from the Alexandria database"}, "ground_state": {"method": "r²SCAN+rVV10", "program": "dft", "energy_above_hull_meV_per_atom": 20, "magnetic_order": "none"}, "notes_on_the_results": {"notes": ["The mode at 68i cm⁻¹ would give the strongest line if its frequency were real. No line or strength counts as a value, since the structure is unstable.", "The Born charges, as means over directions and each element's atoms, are 2.33 for Sr, 5.56 for Sn and −2.97 for Te. A line's dipole needn't follow from the mean Born charges, since their principal values run from 3.58 to 6.56 for Sn and from −6.47 to −1.62 for Te.", "An imaginary frequency means that in r²SCAN+rVV10 the crystal would distort along that vibration. Moving the atoms along the vibration at 68i cm⁻¹ would lower the space group to Imm2 or Fmm2, or further, depending on how its components are combined."]}, "run_times": {"this_property": ["r²SCAN+rVV10 finite-difference Γ-point phonons with their ground state (10 atoms, 81 k-points): 2.9 min on 16 vCPUs (Intel Xeon).", "r²SCAN DFPT permittivity and Born charges with their ground state (10 atoms, 81 k-points, 169-point k-mesh for the density and further k-points of its own for the field's response): 57 s on 16 vCPUs (AMD EPYC).", "Together these used 61 vCPU-minutes."]}}